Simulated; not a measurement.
{"formula": "MgHgSe2", "space_group": "Pmn2_1", "property": "band gap under pressure", "method": {"name": "r²SCAN+rVV10, from cells of slightly less and more volume with the shape and atoms relaxed, at 0 K", "program": "dft", "known_error": "In our tests of r²SCAN on nine mostly stiff crystals without moments, the gap's dE/d ln V was on average 1.0 eV from the measured one and its dE/dP 7 meV per GPa, though a soft crystal's error per GPa can be many times that."}, "notes": ["The slopes leave out spin–orbit coupling, which can change them.", "The remaining notes are on the crystal's structure and ground state.", "Without spin–orbit coupling, a narrow gap in r²SCAN+rVV10 of a compound of Sb, Te, Hg or Tl can be too wide as well as too narrow."], "structure": {"cell": {"a": 4.292, "b": 7.333, "c": 6.979}, "sites": [["Mg", "2a", 0, 0.0803, 0], ["Hg", "2a", 0, 0.4085, 0.4966], ["Se", "2a", 0, 0.0663, 0.3677], ["Se", "2a", 0, 0.4105, 0.8789]], "relaxed_in": "r²SCAN+rVV10", "starting_structure": "a calculated one from the Alexandria database"}, "values": {"gap_slope_with_pressure_meV_per_GPa": 41.3, "gap_slope_with_log_volume_eV": -2.1, "least_direct_gap_slope_with_log_volume_eV": -2.1, "hydrostatic_bulk_modulus_GPa": 50.8}, "ground_state": {"method": "r²SCAN+rVV10", "program": "dft", "energy_above_hull_meV_per_atom": 35, "band_gap_eV": 0.84, "band_gap_with_spin_orbit_eV": 0.8, "magnetic_order": "none"}, "notes_on_the_results": {"notes": ["With 2% less and more volume (steps of 0.02 in ln V), and the shape and atoms relaxed, the pressure changes by +1.06 and −0.97 GPa, which is a bulk modulus of 50.8 GPa. Each 1% of volume changes a by 0.28%, b by 0.41% and c by 0.32%.", "The r²SCAN+rVV10 gap changes by +42 meV when squeezed and by −42 meV when stretched, so dE/d ln V is −2.10 eV and dE/dP is 41.3 meV per GPa.", "The gap stays direct, so the least direct gap has nearly the same slope."]}, "run_times": {"this_property": ["r²SCAN+rVV10 relaxation in a fixed cell, 8 runs (8 atoms, 168 k-points): from 9 s (1 step) to 21 s (5 steps) on 16 vCPUs (AMD EPYC), summing to 2.0 min.", "r²SCAN+rVV10 single point with band energies, 3 runs (8 atoms, bands at 54 k-points): from 22 s to 24 s (both of those: 108 k-points) on 4 vCPUs (AMD EPYC), summing to 69 s.", "Together these used 37 vCPU-minutes."]}}